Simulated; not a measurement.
{"film": "amorphous In–Ga–Zn oxide (In:Ga:Zn = 1:3:2)", "defect": "an oxygen vacancy", "method": "Plane-wave PAW DFT in VASP 6.6.1, with the potentials In_d, Ga_d_GW, Zn, O and H, at 450 eV, in a periodic amorphous cell of about 72 metal atoms, made self-consistent at the one k-point (¼, ¼, ¼). Each run begins with a rough one in PBEsol, which in a charged cell gives a BRMIX warning, as it starts from neutral atoms. Every run is a single point at a structure that r²SCAN relaxed in our DFT code, in a cell that a learned potential had quenched. A defect's structure is a minimum from a search about one site. It needn't be the lowest there, nor its charge the stable one. The cell has one defect for about 100 O, and a uniform background cancels any charge. Its O are matched to the perfect film's by the least movement, which also names any vacant site, and a distance from the defect is from the nearest of that site and its H. r²SCAN and LAK are meta-GGAs, and HSE06 is a screened hybrid. A quadrupole coupling, as NMR sees it, is C_Q = eQV_zz/h, where V_zz is the largest principal value in size of the electric field gradient at the nucleus, with the atoms at rest and no spin. η is that tensor's asymmetry, from 0 to 1, and near 1 the sign of C_Q means little. Q is 2.85783 for ²H, −25.58 for ¹⁷O, 772 for ¹¹⁵In, 107 for ⁷¹Ga and 122 for ⁶⁷Zn, in mb (Pyykkö, Mol. Phys. 116, 1328, 2018), the last good to 8%. The cores are frozen, so their polarisation is left out. The atoms described are any H, any hydroxyl's O, the nearest metal to any H on metal and, where electrons are trapped, the nearby metal or pair of metals whose spheres gain most s electrons in r²SCAN. Beside an H, those must also match the metals that hold the electrons in our DFT code. If that leaves no O or no metal, the most changed one is added, which is that within 4 Å whose 1s level the defect moves most, up or down. In, Ga and Zn count as bonded to O within 2.65, 2.35 and 2.5 Å, and to H within 2.45, 2.2 and 2.25, and H to O within 1.3.", "film's_making": "The film is modelled by 8 cubic, periodic and stoichiometric cells of 168 atoms, with no surface and no hydrogen of their own. A learned potential cooled each from a melt, at 10 K/ps from 1,900 to 700 K, at no pressure. r²SCAN relaxed the cells to zero pressure, though a cube keeps a shear stress of about 1 GPa, and aged them: it put a vacancy (neutral, and +2) or a proton at each O, or a hydride beside each metal atom, relaxed, undid that and relaxed again, and kept any form that was over 0.04 eV lower with no O–O or metal–metal bond. A wider search can still find lower ones. A sputtered or ALD film isn't made so, and its structure may differ.", "known_errors": "Against PySCF's r²SCAN with all electrons in 11 small molecules, the gradients at In, Ga and Zn were on average 10 to 12% too small with the usual potentials, and 2 to 4% with semicore ones, which free the next s and p shells. With either they were about 4% too small at O, and 3% too large at H. In four cells of amorphous InGaZnO₄, semicore potentials raised In's by 10%, Ga's by 9% and Zn's by 4%. No value here is corrected for that. In five defects' cells with the usual potentials, a cutoff of 600 eV or four k-points moved an element's in r²SCAN by under 1% on average. No larger cell was tried, and no second code has repeated a film.", "lab_check": "Against seven measured couplings of Zn, Ga and O in crystalline oxides and hydroxides, r²SCAN's median miss was 20%, which misses our bar of 15%, LAK's 20% and HSE06's 18%. r²SCAN's were 20 to 26% too small at three Ga, 43% at the one Zn, and up to 17% too large at three O. With semicore potentials, which we tried afterwards, its median miss was 18%. We found none at In or H, or in a film.", "series": "Quadrupole couplings: oxygen vacancies in amorphous In–Ga–Zn oxide (In:Ga:Zn = 1:3:2)", "cell": {"name": "cell 4, site 126", "atoms_with_no_defect": "In12 Ga36 Zn24 O96", "side_Å": 12.92, "film's_density_g/cm³": 5.48}, "charge": "0", "metals_about_the_vacant_site_in_the_perfect_film": "InGaZn2", "atoms_within_4_Å_of_the_defect_or_described_below,_by_their_numbers_in_this_cell,_xyz_in_Å": "the vacant site: 0.00 0.00 0.00; Ga 37: -0.47 -0.38 -1.24; Zn 67: 1.18 -0.42 0.73; In 10: 0.24 2.48 0.12; O 133: -0.12 1.59 1.99; O 149: -2.14 -1.20 -0.91; Zn 64: -1.51 -0.96 2.07; O 138: 0.49 -1.49 2.34; O 98: 0.21 -2.04 -2.00; O 127: -1.12 0.55 -2.73; O 90: 1.96 2.07 -1.01; O 139: 2.56 -1.62 -0.03; O 93: -1.51 2.55 -0.78; O 163: 2.62 0.96 1.59; Zn 51: -1.29 -3.06 -0.58; O 162: -2.88 0.40 1.71; Ga 12: 2.03 -2.12 -1.75; Ga 23: -3.45 -0.50 0.15; O 76: -1.81 -2.76 1.32; Ga 39: 1.45 1.62 2.91; Zn 55: -2.01 2.02 2.55; Ga 43: 3.33 2.11 0.20; Zn 63: 0.03 -3.47 1.92", "about_this_form": ["The perfect film here is a lower form of the cell, to which the search for this defect led."], "nuclei": [{"nucleus": "¹⁷O of atom 76", "is": "the most changed O within 4 Å", "neighbours_(and_how_many_O_each_metal_has)": "Ga at 1.96 Å (5 O), Zn at 1.97 Å (4 O), Zn at 1.98 Å (5 O), Zn at 2.06 Å (4 O)", "from_the_defect_Å": 3.55, "in_the_perfect_film": "Zn at 2.00 Å (5 O), Ga at 2.00 Å (5 O), Zn at 2.01 Å (4 O), Zn at 2.04 Å (5 O)", "moved_from_there_Å": 0.38, "in_the_perfect_film_in_r²SCAN": {"C_Q_MHz": 2.5, "η": 0.02}, "C_Q_MHz": {"r²SCAN": 2.91, "LAK": 2.8, "HSE06": 2.97}, "η": {"r²SCAN": 0.19, "LAK": 0.23, "HSE06": 0.16}}, {"nucleus": "⁷¹Ga of atom 37", "is": "a metal with a share of the trapped electrons", "neighbours": "O at 1.87, 1.89 and 1.95 Å; nearest metal Zn at 2.57 Å", "from_the_defect_Å": 1.38, "in_the_perfect_film": "O at 1.81, 1.82, 1.84 and 1.84 Å; nearest metal Zn at 3.03 Å", "moved_from_there_Å": 0.49, "s_electrons_gained_in_r²SCAN": 0.11, "in_the_perfect_film_in_r²SCAN": {"C_Q_MHz": -7.1, "η": 0.37}, "C_Q_MHz": {"r²SCAN": -24.2, "LAK": -25.7, "HSE06": -25.4}, "η": {"r²SCAN": 0.45, "LAK": 0.43, "HSE06": 0.44}}], "other_atoms_within_4_Å": {"columns": "the atom (and its neighbours), its distance from the defect in Å, C_Q in MHz in the perfect film in r²SCAN, the same here in r²SCAN, LAK and HSE06, and η here in r²SCAN", "rows": ["Zn 67 (3 O, was 4 O) 1.45 8.9 12.0 12.8 12.7 0.68", "In 10 (4 O, was 5 O) 2.50 -163 -223 -220 -234 0.79", "O 133 (InGaZn, was InGaZn2) 2.54 3.51 3.65 3.44 3.86 0.33", "O 149 (Ga2Zn) 2.62 4.26 4.32 4.12 4.42 0.76", "Zn 64 (4 O, was 5 O) 2.74 21.2 27.5 28.1 27.7 0.42", "O 138 (GaZn3) 2.82 -2.97 -2.64 -2.47 -2.75 0.80", "O 98 (Ga2Zn2, was Ga2Zn) 2.86 5.46 4.26 3.99 4.37 0.36", "O 127 (InGa2) 3.00 6.22 5.92 5.62 6.10 0.39", "O 90 (InGaZn) 3.02 4.83 4.98 4.74 5.13 0.16", "O 139 (Ga2Zn) 3.03 5.03 4.57 4.28 4.72 0.67", "O 93 (In2Zn) 3.06 4.30 -4.76 -4.34 -5.07 0.94", "O 163 (Ga2Zn2) 3.21 -2.47 -2.63 -2.51 -2.76 0.17", "Zn 51 (5 O) 3.37 -15.5 24.7 25.3 25.0 0.23", "O 162 (GaZn3) 3.38 4.20 3.20 3.01 3.33 0.82", "Ga 12 (4 O) 3.42 17.6 14.0 13.9 14.5 0.10", "Ga 23 (4 O) 3.49 -12.4 -12.4 -12.4 -13.0 0.68", "Ga 39 (4 O) 3.63 -17.3 12.9 12.8 13.4 0.98", "Zn 55 (4 O) 3.83 14.2 9.1 9.4 9.6 0.42", "Ga 43 (4 O) 3.95 21.6 19.0 19.0 19.8 0.56", "Zn 63 (4 O) 3.96 21.2 21.3 21.6 21.6 0.83"]}, "run_times": ["r²SCAN ground state, with core levels and field gradients, in VASP, 2 runs (167 to 168 atoms): 833 to 869 s each on 16 vCPUs (AMD EPYC).", "LAK ground state, with core levels and field gradients, in VASP (167 atoms): 751 s on 16 vCPUs (Intel Xeon).", "HSE06 ground state, with core levels and field gradients, in VASP (167 atoms): 3,807 s on 16 vCPUs (AMD EPYC)."]}